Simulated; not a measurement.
{"material": "amorphous Ti₆₆Ta₁₉Hf₁₅ oxide", "family": "optical oxide films and glasses", "design": {"base": "Ti", "second": "Ta", "second_percent": 19, "third": "Hf", "third_percent": 15, "fourth": null, "fourth_percent": 0}, "nominal_atomic_percent": {"Hf": 4.85, "O": 67.69, "Ta": 6.14, "Ti": 21.32}, "method": "One cell of this glass, which learned potentials quenched from the melt and DFT then relaxed. One cell's values scatter about the glass's. Springs kept the hot anions from pairing. So fast a quench leaves more disorder than a real glass has, and the composition may really crystallise or unmix. VASP then calculated the cells in r²SCAN+rVV10 at one k-point, without spin. A cell counts as relaxed if no force is over 0.15 eV/Å. A learned potential proposes how the ions follow a strain or a field, and directions in which it slides are pinned. That can leave one cell's modulus a fifth too high. The moduli are Voigt's averages, an upper bound. Neighbours are counted within 1.32 times the cation's usual distance to its three nearest anions, and their means are over the cations. The mean bond length averages each kind of bond's median. The formation energy is from the elements' crystals and molecules, whose runs had their own cutoff and k-meshes, with no correction. The electrons' responses are plain r²SCAN's. The spectrum is of independent electrons on a finer mesh, with the empty bands raised by HSE06's shift. Tauc's line is fitted where α is 30,000 to 200,000 per cm, and no gap is given where it ends well below the cells' lowest transitions. The index is at 633 nm, from ε∞ in a finite field, with that spectrum's dispersion.", "check_against_measurements": {"summary": "Against measurements on dense films and bulk glasses of oxides and oxynitrides, this method's mean error, and its root-mean-square error in a change, were: density 1% low and 5% (45 cases); Young's modulus 18% low and 21% (29 cases); index 1% high and 3% (34 cases); dielectric constant κ 3% low and 37% (76 cases); Tauc gap 13% low and 23% (31 cases, and 1 with no value). Over amorphous materials of all sorts, they were 1% high and 2% for 50 bond lengths, and 1% high and 13% for 53 coordination numbers. No formation energy or thermal conductivity was compared.", "properties": {"density": {"bar": "met", "least_change_taken_as_resolved": "12%"}, "Young's modulus": {"bar": "missed, with an error in a change of 21% (23% among films), against a bar of 11% and 64% for predicting no change", "least_change_taken_as_resolved": "26%"}, "refractive index": {"bar": "missed, with an error in a change of 4.1% among films, against a bar of 3.5% and 19% for predicting no change", "least_change_taken_as_resolved": "7%"}, "dielectric constant κ": {"bar": "missed, with an error in a change of 37% (45% among films), against a bar of 15% and 90% for predicting no change", "least_change_taken_as_resolved": "57%"}, "Tauc gap": {"bar": "missed, with an error in a change of 23%, against a bar of 9% and 39% for predicting no change", "least_change_taken_as_resolved": "26%"}, "mean bond length": {"bar": "missed, with an error in a change of 2.7% among films, against a bar of 2% and 22% for predicting no change", "least_change_taken_as_resolved": "4%"}, "mean coordination number": {"bar": "missed, with an error in a change of 13% (15% among films), against a bar of 10% and 69% for predicting no change", "least_change_taken_as_resolved": "17%"}}}, "atoms_in_the_cell": {"Hf": 5, "O": 67, "Ta": 6, "Ti": 21}, "density_g_per_cm3": 5.807, "youngs_modulus_gpa": 123.702, "mean_coordination": 5.812, "mean_bond_length_angstrom": 1.991, "formation_energy_ev_per_atom": -3.305, "bulk_modulus_gpa": 118.647, "shear_modulus_gpa": 46.637, "failures": [], "structure_from_the_learned_potential": {"cubic_cell_side_angstrom": 10.558, "positions_angstrom": {"Hf": [[3.397, 8.896, 10.126], [1.583, 3.646, 7.359], [7.356, 2.333, 0.805], [5.0, 5.385, 0.033], [10.47, 9.21, 9.462]], "O": [[6.571, 0.934, 10.087], [6.265, 9.579, 8.087], [0.576, 3.89, 2.786], [9.95, 6.29, 10.467], [8.741, 3.514, 4.005], [2.408, 9.286, 1.301], [3.464, 0.443, 10.371], [2.923, 2.813, 8.931], [10.149, 4.215, 6.58], [1.113, 7.823, 5.487], [8.361, 5.459, 8.276], [0.689, 4.434, 0.462], [6.749, 2.894, 8.125], [1.523, 0.389, 3.1], [3.295, 2.09, 4.576], [1.009, 0.391, 9.406], [0.593, 8.978, 7.533], [3.295, 9.586, 8.129], [6.13, 6.698, 7.004], [9.979, 5.772, 3.689], [9.101, 0.187, 9.205], [8.643, 2.821, 9.747], [0.122, 10.442, 5.33], [0.099, 2.851, 8.622], [5.306, 0.052, 5.173], [8.407, 6.555, 1.922], [4.33, 8.514, 6.024], [6.342, 1.673, 2.394], [9.048, 1.105, 0.981], [7.283, 5.87, 4.527], [3.031, 4.86, 3.091], [3.021, 6.821, 7.293], [8.494, 4.007, 1.421], [1.874, 1.604, 6.9], [3.459, 2.46, 1.944], [10.407, 9.245, 1.022], [8.934, 7.304, 5.772], [5.334, 3.493, 4.08], [7.563, 8.639, 3.006], [2.761, 7.912, 3.474], [8.444, 9.842, 5.919], [8.767, 0.453, 3.347], [1.242, 1.937, 0.88], [1.504, 7.958, 9.766], [1.493, 5.282, 8.581], [4.941, 4.908, 8.592], [3.038, 4.787, 0.495], [7.016, 1.843, 4.947], [2.627, 10.006, 5.378], [3.749, 4.029, 6.661], [5.112, 8.775, 0.647], [1.703, 4.196, 5.313], [7.65, 9.189, 0.659], [5.234, 6.18, 1.918], [4.37, 5.825, 4.999], [0.09, 2.138, 4.833], [4.179, 0.149, 2.923], [10.046, 8.524, 3.408], [6.658, 6.65, 10.448], [8.834, 1.84, 6.883], [1.099, 6.737, 1.677], [5.676, 3.441, 10.54], [3.603, 6.845, 10.068], [5.235, 8.082, 3.371], [7.527, 4.218, 6.366], [4.553, 1.231, 7.79], [8.704, 8.219, 8.922]], "Ta": [[9.882, 5.154, 1.73], [8.561, 7.123, 3.751], [8.787, 3.367, 7.893], [1.681, 6.034, 10.218], [2.708, 0.76, 1.591], [8.906, 0.901, 5.17]], "Ti": [[4.203, 9.324, 4.246], [8.357, 6.637, 9.684], [4.951, 10.083, 7.021], [5.158, 2.954, 8.701], [3.991, 6.49, 3.342], [8.909, 9.801, 2.025], [10.264, 1.657, 10.137], [6.297, 7.909, 1.598], [4.431, 5.827, 6.956], [7.395, 10.065, 9.52], [7.668, 6.093, 6.497], [2.381, 8.429, 6.605], [3.513, 3.933, 4.743], [10.48, 3.971, 4.666], [1.695, 0.962, 4.876], [7.139, 3.714, 4.665], [2.703, 1.102, 8.492], [1.161, 8.344, 2.414], [2.058, 3.654, 1.657], [5.329, 1.56, 3.861], [10.17, 8.816, 5.987]]}}, "structure_relaxed_by_dft": {"cubic_cell_side_angstrom": 10.506, "positions_angstrom": {"Hf": [[3.4, 8.854, 10.056], [1.572, 3.644, 7.312], [7.317, 2.326, 0.812], [4.984, 5.354, 0.028], [10.407, 9.146, 9.412]], "O": [[6.505, 0.955, 10.009], [6.209, 9.489, 8.076], [0.553, 3.881, 2.759], [9.917, 6.296, 10.412], [8.692, 3.488, 3.98], [2.42, 9.231, 1.281], [3.461, 0.451, 10.313], [2.899, 2.8, 8.882], [10.087, 4.206, 6.539], [1.09, 7.743, 5.465], [8.328, 5.423, 8.246], [0.672, 4.412, 0.446], [6.74, 2.884, 8.106], [1.508, 0.324, 3.092], [3.287, 2.058, 4.563], [1.0, 0.379, 9.352], [0.596, 8.922, 7.499], [3.268, 9.541, 8.072], [6.096, 6.665, 7.01], [9.899, 5.761, 3.663], [9.053, 0.187, 9.136], [8.616, 2.822, 9.726], [0.119, 10.396, 5.354], [0.108, 2.849, 8.581], [5.284, 0.052, 5.147], [8.349, 6.582, 1.9], [4.324, 8.454, 5.987], [6.324, 1.644, 2.391], [8.999, 1.084, 0.962], [7.222, 5.857, 4.499], [3.013, 4.843, 3.061], [3.024, 6.793, 7.279], [8.416, 4.02, 1.422], [1.85, 1.601, 6.857], [3.449, 2.449, 1.947], [10.376, 9.196, 1.022], [8.892, 7.246, 5.756], [5.292, 3.473, 4.045], [7.518, 8.654, 2.996], [2.764, 7.882, 3.475], [8.373, 9.762, 5.842], [8.753, 0.49, 3.319], [1.238, 1.917, 0.878], [1.516, 7.937, 9.707], [1.472, 5.276, 8.523], [4.905, 4.825, 8.557], [3.03, 4.744, 0.468], [6.977, 1.843, 4.937], [2.62, 9.942, 5.37], [3.686, 4.007, 6.616], [5.108, 8.746, 0.644], [1.678, 4.178, 5.262], [7.651, 9.127, 0.621], [5.225, 6.131, 1.911], [4.365, 5.781, 4.986], [0.08, 2.123, 4.803], [4.167, 0.138, 2.899], [9.998, 8.501, 3.415], [6.611, 6.631, 10.379], [8.8, 1.819, 6.865], [1.11, 6.718, 1.677], [5.667, 3.422, 0.022], [3.605, 6.81, 10.012], [5.23, 8.024, 3.358], [7.47, 4.195, 6.328], [4.538, 1.213, 7.762], [8.661, 8.167, 8.825]], "Ta": [[9.819, 5.162, 1.71], [8.495, 7.137, 3.751], [8.743, 3.363, 7.863], [1.68, 6.019, 10.166], [2.694, 0.742, 1.584], [8.848, 0.91, 5.152]], "Ti": [[4.185, 9.264, 4.22], [8.308, 6.62, 9.637], [4.931, 10.015, 6.973], [5.156, 2.868, 8.711], [3.998, 6.454, 3.329], [8.88, 9.785, 2.009], [10.218, 1.658, 10.079], [6.291, 7.866, 1.581], [4.415, 5.773, 6.942], [7.349, 10.025, 9.47], [7.625, 6.057, 6.476], [2.363, 8.376, 6.573], [3.479, 3.912, 4.712], [10.41, 3.972, 4.622], [1.671, 0.953, 4.864], [7.082, 3.712, 4.622], [2.676, 1.088, 8.446], [1.167, 8.329, 2.424], [2.058, 3.646, 1.643], [5.284, 1.541, 3.845], [10.114, 8.757, 5.962]]}}, "run_times": ["melt and quench on the learned potential PET-MAD-S 1.6 (with VASP's single points, to correct its pressure), 6 runs (96 to 102 atoms): 2,948 to 4,370 s each on 4 vCPUs (Intel Xeon).", "r²SCAN+rVV10 relaxation in VASP, 6 runs (96 to 102 atoms): 369 to 581 s each on 16 vCPUs (AMD EPYC, Intel Xeon).", "r²SCAN response to a field in VASP, 4 runs (99 to 102 atoms): 1,182 to 3,050 s each on 16 vCPUs (AMD EPYC, Intel Xeon).", "r²SCAN+rVV10 force constants in VASP, 4 runs (99 to 102 atoms): 772 to 1,399 s each on 16 vCPUs (AMD EPYC, Intel Xeon).", "r²SCAN+rVV10 elastic constants in VASP, 6 runs (96 to 102 atoms): 1,273 to 2,746 s each on 16 vCPUs (AMD EPYC, Intel Xeon).", "HSE06 levels in VASP, 4 runs (99 to 102 atoms): 199 to 288 s each on 16 vCPUs (Intel Xeon).", "r²SCAN optical spectrum in VASP, 4 runs (99 to 102 atoms): 931 to 1,173 s each on 16 vCPUs (AMD EPYC)."]}